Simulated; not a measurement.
{"material": "C2/c Y₂SiO₅(11-1) on Fm-3m Pt(111), which rearranged", "what": "A dielectric film's permittivity, and the inverse capacitance of its ideal interface, calculated in r²SCAN+rVV10", "check_against_measurements": "The interface capacitance from this method failed its check against measurements, so it is only an ideal, abrupt interface's and shouldn't be taken for a real device's. On six measured capacitors it did worse than guessing, being about 60 m²/F too low for two of amorphous Al₂O₃, for which sapphire stood in, and from 7 too low to 9 too high for the others. The permittivities were far better than guessing, but also missed the bars that were set beforehand: the static one through a few crystals with soft modes, and the electronic one narrowly.", "cell": {"method": "Both lattices are from r²SCAN+rVV10 in VASP, and the electrode is strained to fit the film. This is the pair's smallest fit, whose faces needn't be those that would grow. The learned potential PET-MAD, with D3's dispersion, relaxed 32 placings and chose the endings and how the two lie. r²SCAN+rVV10 in our DFT code then relaxed the stack to 0.01 eV/Å, within any symmetry that it nearly had, and with the electrode's last 3 Å held where that potential left it. The DFT runs have no spin. It wasn't searched for unstable modes, and nothing tests whether the two would react.", "film": {"bulk_lattice_lengths_A": [14.412, 6.704, 10.377], "atoms": 128, "thickness_between_outer_atoms_A": 21.7, "plane_at_the_interface_before_relaxing": "1 Y and 2 O"}, "electrode": {"bulk_lattice_lengths_A": [3.935, 3.935, 3.935], "atoms": 60, "thickness_between_outer_atoms_A": 9.7, "plane_at_the_interface_before_relaxing": "12 Pt", "strain_in_the_plane": "−0.9% and −4.9%"}, "shortest_distance_across": "2.04 Å, from the electrode's Pt to the film's O"}, "warnings": ["Some of these results are doubtful; see the notes after them."], "definitions": "The permittivity is along the film's normal. For a film of thickness t, 1/C per area is t/(ε ε₀) plus this one interface's inverse capacitance, and a capacitor's other interface adds its own. t counts from where the film would begin if all its atoms had the density of its middle, and each Å by which that plane is moved into the film adds 11.29/ε m²/F. A negative value only means that the film acts thinner than t. The added oxide thickness is the same quantity in Å of SiO₂. The electrode's imperfect screening is included. A small part of that, the Fermi level's rise within its bands, was worked out from its levels outside the program. Here t counts from 1.65 Å above the electrode's highest atom. Our DFT code's own output counts t from the input's dielectric_boundary, midway between the two sides, and lacks that small part, so it prints another value.", "with_relaxed_ions": {"method": "r²SCAN+rVV10, on 4×3 k-points with 0.15 eV of Gaussian smearing. A charged sheet over the film draws in 3×10¹² electrons per cm², and the values come from a straight line through the potential's change in the film. The ions relax in its field, at 0 K, with the film free along its normal and in shear but clamped in its plane. Constant forces cancel those that the first relaxation left.", "program": "Our DFT code (PAW, 500 eV)", "known_error": "The permittivity was a median of 4% from measurements at room temperature, on 39 crystals, but four of the five measured above 30 came out 18 to 110% too high. The inverse capacitance failed its check, and in trials on about 40 stacks a thicker film, a tighter relaxation or an electrode's finer k-mesh moved it by up to 0.8 m²/F, but for one that then fell into another structure.", "errors_from_the_lines_bend_and_any_leak_alone": {"permittivity": 0.07, "inverse_capacitance_m2_per_F": 0.07}, "static_permittivity": 11.5, "inverse_interface_capacitance_m2_per_F": 0.0, "added_oxide_thickness_A": 0.0}, "with_frozen_ions": {"method": "r²SCAN+rVV10, on 4×3 k-points with 0.15 eV of Gaussian smearing. A charged sheet over the film draws in 3×10¹² electrons per cm², and the values come from a straight line through the potential's change in the film. The ions are frozen.", "program": "Our DFT code (PAW, 500 eV)", "known_error": "The permittivity was 5% too high on average, against 36 measured crystals. This inverse capacitance wasn't compared with measurements. A k-mesh twice as fine moved it by up to 0.3 m²/F on ten electrodes. VASP repeated it within 0.5 on five of the six stacks that had a value in both codes.", "errors_from_the_lines_bend_and_any_leak_alone": {"permittivity": 0.006, "inverse_capacitance_m2_per_F": 0.07}, "electronic_permittivity": 3.34, "inverse_interface_capacitance_m2_per_F": 1.0, "added_oxide_thickness_A": 0.3}, "bulk_crystal": {"method": "The dielectric response of the film's bulk crystal in r²SCAN+rVV10, along the film's normal, at 0 K and in a fixed cell", "program": "our DFT code", "known_error": "Against measurements, the electronic value was 5% too high on average (41 crystals). The static one was a median of 5% off (43), but up to 60% too high where a mode is soft, and over three times too high in rutile.", "warnings": ["Some of these results are doubtful; see the notes after them."], "pressure_at_this_lattice_GPa": -0.3, "static_permittivity": 11.3, "electronic_permittivity": 3.33, "notes_on_the_results": {"warnings": ["The static dielectric tensor may be off by 0.1% because a polar mode is soft. Rerun with .accuracy('high') and without any SCF tolerance, then compare the two tensors."]}}, "structure": {"about": "As relaxed above. The first 128 atoms are the film's.", "cell_in_the_plane_A": [[7.948, 0.0], [-0.104, 9.545]], "symbols": "O O Y O O Y O Si O Y Y O O O Si O O Si O O O Y Y O Si O Y O O Y O O O O Y O O Y O Si O Y Y O O O Si O O Si O O O Y Y O Si O Y O O Y O O O O Y O O Y O Si O Y Y O O O Si O O Si O O O Y Y O Si O Y O O Y O O O O Y O O Y O Si O Y Y O O O Si O O Si O O O Y Y O Si O Y O O Y O O Pt Pt Pt Pt Pt Pt Pt Pt Pt Pt Pt Pt Pt Pt Pt Pt Pt Pt Pt Pt Pt Pt Pt Pt Pt Pt Pt Pt Pt Pt Pt Pt Pt Pt Pt Pt Pt Pt Pt Pt Pt Pt Pt Pt Pt Pt Pt Pt Pt Pt Pt Pt Pt Pt Pt Pt Pt Pt Pt Pt", "positions_A": "3.48 8.55 39.37; 0.86 3.55 39.23; 4.01 6.49 39.06; 0.10 0.99 38.28; 2.57 1.41 38.62; 1.35 8.72 38.52; 5.44 4.84 38.59; 1.18 2.22 38.38; 2.12 6.44 38.18; 4.33 0.44 37.80; 0.39 5.10 37.75; 7.46 7.41 37.78; 4.80 7.36 37.25; 5.27 2.40 37.28; 5.25 4.03 37.20; 1.12 2.87 36.84; 2.48 8.87 36.68; 6.29 7.82 36.72; 6.04 9.41 36.46; 6.64 4.30 36.33; 3.93 4.56 36.39; 3.11 6.65 35.82; 7.17 1.88 35.95; 1.29 5.45 35.67; 2.23 -0.04 35.20; 6.51 7.15 35.25; 2.34 3.46 35.10; 0.66 0.23 35.05; 3.12 1.30 35.04; 7.42 5.28 34.41; 2.74 8.32 34.26; 0.35 3.21 34.18; 6.22 1.39 33.95; 3.69 5.81 33.78; 6.94 8.81 33.74; 3.42 3.28 33.07; 5.87 4.35 33.06; 4.24 1.15 33.04; 0.09 6.95 32.97; 4.30 4.63 32.83; 5.12 8.70 32.48; 7.30 2.68 32.31; 3.30 7.50 32.19; 2.57 0.11 31.87; 7.81 0.23 31.80; 0.27 4.71 31.59; 0.14 6.34 31.47; 3.98 5.21 31.33; 5.41 1.78 31.20; 1.27 0.61 31.06; 1.15 2.23 30.90; 1.58 6.73 30.77; 6.83 6.86 30.60; 6.01 9.01 30.31; 2.09 4.26 30.25; 4.16 7.81 30.04; 5.08 2.33 29.69; 1.25 -0.03 29.56; 5.16 5.83 29.46; 3.50 2.59 29.46; 5.92 3.70 29.43; 2.31 7.70 28.83; 5.72 1.15 28.77; 3.14 5.58 28.61; 1.09 3.77 28.35; 6.47 8.19 28.18; 1.90 1.65 28.14; 6.25 5.66 27.46; 0.73 6.74 27.49; 7.03 3.52 27.46; 2.95 9.37 27.41; 7.11 7.02 27.24; 0.09 1.55 26.89; 2.16 5.08 26.70; 6.20 0.34 26.64; 5.35 2.48 26.34; 2.65 2.62 26.22; 3.09 7.12 26.06; 2.96 8.74 25.91; 6.81 7.60 25.74; 0.29 4.12 25.60; 4.08 2.99 25.50; 3.97 4.61 25.32; 4.39 9.12 25.19; 1.69 9.25 25.06; 0.96 1.85 24.74; 4.89 6.68 24.66; 7.07 0.67 24.46; -0.04 4.73 24.11; 4.07 2.35 24.00; 0.01 8.23 23.88; 6.33 5.00 23.93; 0.81 6.09 23.87; 5.23 0.54 23.24; 0.60 3.59 23.12; 5.95 7.97 23.03; 3.84 6.17 22.80; 1.46 0.98 22.64; 4.74 4.07 22.63; 1.14 8.00 21.90; 3.57 9.14 21.89; 1.90 5.85 21.85; 5.71 2.22 21.79; 1.99 9.36 21.69; 2.99 3.91 21.31; 4.99 7.50 21.04; 1.21 2.66 21.10; 0.33 4.75 20.39; 5.55 5.15 20.81; 6.19 -0.05 20.54; 5.95 1.55 20.33; 1.74 0.39 20.19; 3.07 6.47 20.06; 6.86 5.36 19.83; 6.92 6.98 19.71; 7.41 2.00 19.76; 4.74 1.96 19.31; 3.97 4.19 19.22; -0.15 8.93 19.07; 2.18 2.92 18.91; 3.05 7.20 18.58; 6.40 4.53 18.51; 3.02 0.79 18.37; 1.68 7.95 18.13; 4.14 8.39 18.76; 0.21 3.15 18.03; 3.40 5.83 17.72; 0.70 0.95 17.65; 1.92 3.71 6.00; 1.95 0.88 8.42; 1.94 3.19 10.76; 1.93 5.57 13.23; 3.23 5.69 15.64; 1.86 8.48 6.00; 1.90 5.65 8.42; 1.88 7.96 10.82; 1.94 0.81 13.17; 3.29 0.93 15.54; 0.62 1.33 6.00; 0.55 8.04 8.42; 0.63 0.79 10.80; 0.61 3.20 13.10; 1.92 3.30 15.54; 7.21 3.71 6.00; 7.25 0.88 8.42; 7.23 3.19 10.75; 7.21 5.58 13.13; 0.55 5.68 15.61; 0.56 6.10 6.00; 0.60 3.27 8.42; 0.60 5.57 10.80; 0.55 7.96 13.22; 1.85 8.04 15.67; 7.16 8.48 6.00; 7.20 5.65 8.42; 7.18 7.95 10.81; 7.26 0.80 13.20; 0.62 0.88 15.61; 5.92 1.33 6.00; 5.85 8.04 8.42; 5.95 0.79 10.76; 5.89 3.18 13.07; 7.19 3.31 15.43; 4.56 3.71 6.00; 4.60 0.88 8.42; 4.58 3.18 10.74; 4.56 5.58 13.20; 5.88 5.67 15.57; 5.86 6.10 6.00; 5.90 3.27 8.42; 5.87 5.58 10.78; 5.85 7.97 13.16; 7.14 8.04 15.66; 4.51 8.48 6.00; 4.55 5.65 8.42; 4.52 7.96 10.80; 4.61 0.80 13.10; 5.91 0.91 15.58; 3.27 1.33 6.00; 3.20 8.04 8.42; 3.27 0.80 10.78; 3.26 3.18 13.12; 4.57 3.28 15.57; 3.21 6.10 6.00; 3.25 3.27 8.42; 3.23 5.58 10.82; 3.19 7.98 13.23; 4.53 8.09 15.60"}, "notes_on_the_results": {"warnings": ["The electrode's bonds have changed by 0.17 Å rms since it was joined, so it may no longer have the named structure."]}, "run_times": ["structure search with the learned potential PET-MAD and D3 (188 atoms): 435 s on 16 vCPUs (AMD EPYC).", "r²SCAN+rVV10 relaxation of the stack in our DFT code (188 atoms): 736 s on 32 vCPUs (AMD EPYC).", "r²SCAN+rVV10 gating of the stack with frozen ions in our DFT code (188 atoms): 942 s on 32 vCPUs (AMD EPYC).", "r²SCAN+rVV10 gating of the stack with relaxed ions in our DFT code (188 atoms): 4,326 s on 60 vCPUs (Intel Xeon).", "r²SCAN+rVV10 dielectric response of the bulk crystal in our DFT code (32 atoms): 361 s on 16 vCPUs (AMD EPYC)."]}